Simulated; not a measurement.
{"formula": "RhSbS", "space_group": "Pmn2_1", "property": "refractive index and optical absorption", "method": {"name": "r²SCAN by independent particles, moved to HSE06's gap, without excitons, local fields, phonons or spin–orbit coupling", "program": "dft", "known_error": "In our tests on 54 crystals with direct gaps over 1.2 eV, it missed the refractive index measured below the gap by 3% on average, while Abbe numbers were about a quarter too high, and absorption near the edge was often only half the measured."}, "notes": ["If p, d or f levels of Sb form a band edge, spin–orbit coupling mixes them, which can brighten a weak or forbidden transition, though not one that parity forbids, and can shrink the spread between polarisations.", "The onsets share the error of HSE06's gap. In our tests on 13 compounds of Ru, Rh or Os without moments, to which it gave under 2.3 eV, HSE06's gap was always wider than the measured one, by 0.35 eV on average.", "Coordinates of k are in the reciprocal axes of the conventional cell."], "caution": "Some of these results are doubtful; see the notes after them.", "values": {"refractive_index_at_long_wavelengths": 3.87, "electronic_permittivity": 15.0, "refractive_index_at_589_nm": 5.29, "refractive_index_at_589_nm_by_polarisation": {"along a": 5.36, "along b": 5.3, "along c": 5.23}, "birefringence_at_long_wavelengths": 0.044, "birefringence_at_589_nm": 0.13, "abbe_number": null, "onset_of_direct_absorption_at_1_per_μm_eV": 1.55, "onset_above_band_gap_eV": 0.98, "onset_of_direct_absorption_at_10_per_μm_eV": 1.98, "direct_absorption_at_589_nm_per_μm": 16, "efficiency_of_an_ideal_solar_cell_0.5_μm_thick_by_direct_absorption_percent": 7.1}, "structure": {"cell": {"a": 3.816, "b": 4.985, "c": 6.078}, "sites": [["Rh", "2a", 0, 0.2318, 0], ["Sb", "2a", 0, 0.457, 0.3788], ["S", "2a", 0, 0.0536, 0.628]], "relaxed_in": "r²SCAN", "starting_structure": "a calculated one from the Alexandria database"}, "ground_state": {"method": "r²SCAN", "program": "dft", "energy_above_hull_meV_per_atom": 24, "magnetic_order": "none"}, "notes_on_the_results": {"notes": ["Every transition is moved up by 0.48 eV, which makes the least direct gap 1.50 eV, as in HSE06. The band gap in HSE06 is 0.57 eV, and without phonons nothing is absorbed between the two.", "The transition across r²SCAN's least direct gap, at a point near k = (0.2, 0.5, 0), is weak: its Kane energy 2|p|²/m is 0.69 eV, as a mean over polarisations (0.00 along a, 2.1 along b and 0.00 along c). The first transition at that point whose mean Kane energy is 1 eV or more lies 1.35 eV higher.", "Some polarisation reaches 1 per μm at 1.52 eV, and at 1.65 eV all of them do, a spread of 0.13 eV. By axis, it is first reached at 1.65 eV along a, 1.52 eV along b and 1.55 eV along c.", "Up to 9 eV, the mean ε₂, smoothed by 0.1 eV, has peaks of 20 at 3.0 eV and 20 at 3.5 eV.", "Light of 589 nm lies above the direct gap, so the index there is the real part of a complex one, which we haven't tested and which can change fast with the wavelength. The mean index doesn't rise from 656 nm to 486, where it is 4.98 and 4.45, so it has no Abbe number.", "Sunlight (AM1.5G) offers 63.8 mA/cm² above the band gap of 0.57 eV, of which a film 500 nm thick on a mirror, with no reflection at its front, absorbs 27.2 by direct transitions. With only the radiative loss of a perfect absorber with that gap, a film's efficiency would be 7.1%. With so indirect a gap a real film also absorbs with a phonon's help, as silicon does, and could be far more efficient.", "Spin–orbit coupling, which is left out, narrows the least direct gap by 0.09 eV, and may move the onsets by as much.", "The remaining notes are on the crystal's structure and ground state.", "The crystal lies 24 meV per atom above another structure of this formula, one from the Materials Project in space group P2_13.", "In r²SCAN, a gap as narrow as this crystal's is often half the real one, or less."]}, "run_times": {"this_property": ["HSE06 single point with band energies (6 atoms, 180 k-points, bands at 5 k-points): 22 s on 16 vCPUs (Intel Xeon).", "HSE06 single point (6 atoms, 180 k-points): 22 s on 16 vCPUs (Intel Xeon).", "r²SCAN single point with independent-particle optics (6 atoms, 280 k-points, 140-point k-mesh for the optics, 72 bands, k·p interpolation between the k-points): 52 s on 4 vCPUs (Intel Xeon).", "r²SCAN single point with independent-particle optics (6 atoms, 280 k-points, 1 k-point for the optics, 20 empty bands): 33 s on 4 vCPUs (Intel Xeon).", "Together these used 17 vCPU-minutes."]}}